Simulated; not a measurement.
{"series": "Core levels of the products of the adsorption of InMe3 on the metals, nitrides and oxides that meet in selective deposition", "what_changes": "the surface", "about": "These values are gathered from the members' own records, and the series may have further members that aren't given here. A pair of members is compared in the methods that have both. The methods disagree on it if two put it in opposite orders, each by more than any stated margin, and it's otherwise too close to tell if one is within that margin. Signs are counted likewise. A percentage is null where the mean size is within the margin. Agreement between methods doesn't show that they're right.", "quantities": [{"quantity": "In 3d5/2 binding energy from the Fermi level, in eV", "methods_and_checks": ["Plane-wave PAW DFT in VASP 6.6.1, as the difference of total energies with and without a core hole, corrected on a surface for the hole's periodic images. Each functional takes the same structure, which r²SCAN+rVV10 in our DFT code relaxed, mostly from a learned potential's proposal. Each element's binding energies are tied to one measured line, so the functionals' agreement on their size shows little, and it's their changes between members that test them. The runs have a frozen core, and on our test molecules r²SCAN's 2p shifts of Al, Si, P and S were on average 6 to 7% larger than all-electron PySCF's, by up to 0.6 eV, and some metals' were off by as large a share or more. A small shift whose initial- and final-state parts nearly cancel can be off by a larger one. A member with unlike atoms of an element gives the sort that its note names. Unless the quantity names an element, that atom can be of another element from one member to the next, as the one that binds comes first. Outside metals each face has its own zero, its vacuum level, so a change of binding energy between faces includes that of their potentials, and spectra wouldn't show it as it stands. Members can differ in their site and coverage, and their own records have the known errors."], "members": [{"member": "bare Cu(111)", "note": "3d5/2 of In in CH3In, bonded to C, and to 3 Cu of the surface; its sort is unchecked against measurements", "r²SCAN": 444.07, "RPBE": 444.12, "PBEsol": 444.13}, {"member": "bare Co(0001)", "note": "3d5/2 of In in CH3In, bonded to C, and to 3 Co of the surface; its sort is unchecked against measurements", "r²SCAN": 443.98, "RPBE": 443.98, "PBEsol": 443.97}, {"member": "bare Ru(0001)", "note": "3d5/2 of In in CH3In, bonded to C, and to 3 Ru of the surface; its sort is unchecked against measurements", "r²SCAN": 443.67, "RPBE": 443.74, "PBEsol": 443.74}, {"member": "Ru(0001), with a quarter layer of O in hcp hollows (2×2)", "note": "3d5/2 of In in CH3In, bonded to C, and to 3 Ru of the surface; its sort is unchecked against measurements", "r²SCAN": 444.01, "RPBE": 444.02, "PBEsol": 444.0}, {"member": "bare Mo(110)", "note": "3d5/2 of In in CH3In, bonded to C, and to 4 Mo of the surface; its sort is unchecked against measurements", "r²SCAN": 443.43, "RPBE": 443.5, "PBEsol": 443.52}, {"member": "Mo(110), with half a layer of O in threefold hollows (2×1)", "note": "3d5/2 of In in CH3In, bonded to C, and to 3 Mo of the surface; its sort is unchecked against measurements", "r²SCAN": 444.59, "RPBE": 444.55, "PBEsol": 444.51}, {"member": "bare W(110)", "note": "3d5/2 of In in CH3In, bonded to C, and to 4 W of the surface; its sort is unchecked against measurements", "r²SCAN": 443.42, "RPBE": 443.51, "PBEsol": 443.54}], "agreement": {"margin": 0.1, "all methods": {"on_each_member's_sign": {"agree": 7, "disagree": 0}, "on_each_pair's_order": {"agree": 17, "disagree": 0, "too_close_to_tell": 4}}, "RPBE against r²SCAN": {"on_each_member's_sign": {"agree": 7, "disagree": 0}, "on_each_pair's_order": {"agree": 17, "disagree": 0, "too_close_to_tell": 4}, "mean_difference": 0.0357, "mean_absolute_difference_as_percent_of_the_mean_size": 0.0, "mean_absolute_difference_in_changes_between_members_as_percent_of_their_mean_size": 11.5}, "PBEsol against r²SCAN": {"on_each_member's_sign": {"agree": 7, "disagree": 0}, "on_each_pair's_order": {"agree": 17, "disagree": 0, "too_close_to_tell": 4}, "mean_difference": 0.0343, "mean_absolute_difference_as_percent_of_the_mean_size": 0.0, "mean_absolute_difference_in_changes_between_members_as_percent_of_their_mean_size": 17.2}}}, {"quantity": "shift from free InMe3's In bonded to 3 C, in eV", "methods_and_checks": ["Plane-wave PAW DFT in VASP 6.6.1, as the difference of total energies with and without a core hole, corrected on a surface for the hole's periodic images. Each functional takes the same structure, which r²SCAN+rVV10 in our DFT code relaxed, mostly from a learned potential's proposal. Each element's binding energies are tied to one measured line, so the functionals' agreement on their size shows little, and it's their changes between members that test them. The runs have a frozen core, and on our test molecules r²SCAN's 2p shifts of Al, Si, P and S were on average 6 to 7% larger than all-electron PySCF's, by up to 0.6 eV, and some metals' were off by as large a share or more. A small shift whose initial- and final-state parts nearly cancel can be off by a larger one. A member with unlike atoms of an element gives the sort that its note names. Unless the quantity names an element, that atom can be of another element from one member to the next, as the one that binds comes first. Outside metals each face has its own zero, its vacuum level, so a change of binding energy between faces includes that of their potentials, and spectra wouldn't show it as it stands. Members can differ in their site and coverage, and their own records have the known errors."], "members": [{"member": "bare Cu(111)", "note": "3d5/2 of In in CH3In, bonded to C, and to 3 Cu of the surface; counted from free InMe3's In bonded to 3 C; its sort is unchecked against measurements", "r²SCAN": -1.57, "RPBE": -1.67, "PBEsol": -1.46}, {"member": "bare Co(0001)", "note": "3d5/2 of In in CH3In, bonded to C, and to 3 Co of the surface; counted from free InMe3's In bonded to 3 C; its sort is unchecked against measurements", "r²SCAN": -1.5, "RPBE": -1.63, "PBEsol": -1.43}, {"member": "bare Ru(0001)", "note": "3d5/2 of In in CH3In, bonded to C, and to 3 Ru of the surface; counted from free InMe3's In bonded to 3 C; its sort is unchecked against measurements", "r²SCAN": -1.77, "RPBE": -1.8, "PBEsol": -1.59}, {"member": "Ru(0001), with a quarter layer of O in hcp hollows (2×2)", "note": "3d5/2 of In in CH3In, bonded to C, and to 3 Ru of the surface; counted from free InMe3's In bonded to 3 C; its sort is unchecked against measurements", "r²SCAN": -1.28, "RPBE": -1.35, "PBEsol": -1.21}, {"member": "bare Mo(110)", "note": "3d5/2 of In in CH3In, bonded to C, and to 4 Mo of the surface; counted from free InMe3's In bonded to 3 C; its sort is unchecked against measurements", "r²SCAN": -2.43, "RPBE": -2.45, "PBEsol": -2.24}, {"member": "Mo(110), with half a layer of O in threefold hollows (2×1)", "note": "3d5/2 of In in CH3In, bonded to C, and to 3 Mo of the surface; counted from free InMe3's In bonded to 3 C; its sort is unchecked against measurements", "r²SCAN": -0.81, "RPBE": -0.95, "PBEsol": -0.84}, {"member": "bare W(110)", "note": "3d5/2 of In in CH3In, bonded to C, and to 4 W of the surface; counted from free InMe3's In bonded to 3 C; its sort is unchecked against measurements", "r²SCAN": -2.15, "RPBE": -2.2, "PBEsol": -2.05}, {"member": "Si(100)-(2×1), with one H on each dimer atom", "note": "3d5/2 of In in CH3In, bonded to C, and to 2 Si of the surface; counted from free InMe3's In bonded to 3 C; its sort is unchecked against measurements", "r²SCAN": -1.36, "HSE06": -1.35, "PBEsol": -1.47}, {"member": "amorphous SiO₂ with 4.1 Si–CH₃ per nm²", "note": "3d5/2 of In in C2H6In, bonded to 2 C, and to O of the surface; counted from free InMe3's In bonded to 3 C; its sort is unchecked against measurements", "r²SCAN": 0.06, "HSE06": 0.09, "PBEsol": -0.03}], "agreement": {"margin": 0.1, "all methods": {"on_each_member's_sign": {"agree": 8, "disagree": 0, "too_close_to_tell": 1}, "on_each_pair's_order": {"agree": 32, "disagree": 0, "too_close_to_tell": 4}}, "PBEsol against r²SCAN": {"on_each_member's_sign": {"agree": 8, "disagree": 0, "too_close_to_tell": 1}, "on_each_pair's_order": {"agree": 32, "disagree": 0, "too_close_to_tell": 4}, "mean_difference": 0.0544, "mean_absolute_difference_as_percent_of_the_mean_size": 7.3, "mean_absolute_difference_in_changes_between_members_as_percent_of_their_mean_size": 15.3}, "RPBE against r²SCAN": {"on_each_member's_sign": {"agree": 7, "disagree": 0}, "on_each_pair's_order": {"agree": 20, "disagree": 0, "too_close_to_tell": 1}, "mean_difference": -0.0771, "mean_absolute_difference_as_percent_of_the_mean_size": 4.7, "mean_absolute_difference_in_changes_between_members_as_percent_of_their_mean_size": 8.9}, "HSE06 against r²SCAN": {"on_each_member's_sign": {"agree": 1, "disagree": 0, "too_close_to_tell": 1}, "on_each_pair's_order": {"agree": 1, "disagree": 0}, "mean_difference": 0.02, "mean_absolute_difference_as_percent_of_the_mean_size": 2.8, "mean_absolute_difference_in_changes_between_members_as_percent_of_their_mean_size": 1.4}}}, {"quantity": "C 1s binding energy from the Fermi level, in eV", "methods_and_checks": ["Plane-wave PAW DFT in VASP 6.6.1, as the difference of total energies with and without a core hole, corrected on a surface for the hole's periodic images. Each functional takes the same structure, which r²SCAN+rVV10 in our DFT code relaxed, mostly from a learned potential's proposal. Each element's binding energies are tied to one measured line, so the functionals' agreement on their size shows little, and it's their changes between members that test them. The runs have a frozen core, and on our test molecules r²SCAN's 2p shifts of Al, Si, P and S were on average 6 to 7% larger than all-electron PySCF's, by up to 0.6 eV, and some metals' were off by as large a share or more. A small shift whose initial- and final-state parts nearly cancel can be off by a larger one. A member with unlike atoms of an element gives the sort that its note names. Unless the quantity names an element, that atom can be of another element from one member to the next, as the one that binds comes first. Outside metals each face has its own zero, its vacuum level, so a change of binding energy between faces includes that of their potentials, and spectra wouldn't show it as it stands. Members can differ in their site and coverage, and their own records have the known errors."], "members": [{"member": "bare Cu(111)", "note": "1s of C in CH3, bonded to 3 H, and to 3 Cu of the surface; its sort is unchecked against measurements", "r²SCAN": 283.72, "RPBE": 283.82, "PBEsol": 283.85}, {"member": "bare Co(0001)", "note": "1s of C in CH3, bonded to 3 H, and to 3 Co of the surface; its sort is unchecked against measurements", "r²SCAN": 283.87, "RPBE": 283.97, "PBEsol": 284.01}, {"member": "bare Ru(0001)", "note": "1s of C in CH3, bonded to 3 H, and to 3 Ru of the surface; its sort is unchecked against measurements", "r²SCAN": 284.16, "RPBE": 284.23, "PBEsol": 284.28}, {"member": "Ru(0001), with a quarter layer of O in hcp hollows (2×2)", "note": "1s of C in CH3, bonded to 3 H, and to Ru of the surface; its sort is unchecked against measurements", "r²SCAN": 282.56, "RPBE": 282.67, "PBEsol": 282.7}, {"member": "bare Mo(110)", "note": "1s of C in CH3, bonded to 3 H, and to 3 Mo of the surface; its sort is unchecked against measurements", "r²SCAN": 284.2, "RPBE": 284.25, "PBEsol": 284.3}, {"member": "Mo(110), with half a layer of O in threefold hollows (2×1)", "note": "1s of C in CH3, bonded to 3 H, and to 3 Mo of the surface; its sort is unchecked against measurements", "r²SCAN": 283.96, "RPBE": 284.03, "PBEsol": 284.09}, {"member": "bare W(110)", "note": "1s of C in CH3, bonded to 3 H, and to 3 W of the surface; its sort is unchecked against measurements", "r²SCAN": 284.45, "RPBE": 284.5, "PBEsol": 284.55}], "agreement": {"margin": 0.1, "all methods": {"on_each_member's_sign": {"agree": 7, "disagree": 0}, "on_each_pair's_order": {"agree": 19, "disagree": 0, "too_close_to_tell": 2}}, "RPBE against r²SCAN": {"on_each_member's_sign": {"agree": 7, "disagree": 0}, "on_each_pair's_order": {"agree": 19, "disagree": 0, "too_close_to_tell": 2}, "mean_difference": 0.0786, "mean_absolute_difference_as_percent_of_the_mean_size": 0.0, "mean_absolute_difference_in_changes_between_members_as_percent_of_their_mean_size": 4.5}, "PBEsol against r²SCAN": {"on_each_member's_sign": {"agree": 7, "disagree": 0}, "on_each_pair's_order": {"agree": 19, "disagree": 0, "too_close_to_tell": 2}, "mean_difference": 0.123, "mean_absolute_difference_as_percent_of_the_mean_size": 0.0, "mean_absolute_difference_in_changes_between_members_as_percent_of_their_mean_size": 3.0}}}, {"quantity": "shift from free InMe3's C bonded to 3 H and In, in eV", "methods_and_checks": ["Plane-wave PAW DFT in VASP 6.6.1, as the difference of total energies with and without a core hole, corrected on a surface for the hole's periodic images. Each functional takes the same structure, which r²SCAN+rVV10 in our DFT code relaxed, mostly from a learned potential's proposal. Each element's binding energies are tied to one measured line, so the functionals' agreement on their size shows little, and it's their changes between members that test them. The runs have a frozen core, and on our test molecules r²SCAN's 2p shifts of Al, Si, P and S were on average 6 to 7% larger than all-electron PySCF's, by up to 0.6 eV, and some metals' were off by as large a share or more. A small shift whose initial- and final-state parts nearly cancel can be off by a larger one. A member with unlike atoms of an element gives the sort that its note names. Unless the quantity names an element, that atom can be of another element from one member to the next, as the one that binds comes first. Outside metals each face has its own zero, its vacuum level, so a change of binding energy between faces includes that of their potentials, and spectra wouldn't show it as it stands. Members can differ in their site and coverage, and their own records have the known errors."], "members": [{"member": "bare Cu(111)", "note": "1s of C in CH3, bonded to 3 H, and to 3 Cu of the surface; counted from free InMe3's C bonded to 3 H and In; its sort is unchecked against measurements", "r²SCAN": -0.77, "RPBE": -0.9, "PBEsol": -0.7}, {"member": "bare Co(0001)", "note": "1s of C in CH3, bonded to 3 H, and to 3 Co of the surface; counted from free InMe3's C bonded to 3 H and In; its sort is unchecked against measurements", "r²SCAN": -0.47, "RPBE": -0.58, "PBEsol": -0.36}, {"member": "bare Ru(0001)", "note": "1s of C in CH3, bonded to 3 H, and to 3 Ru of the surface; counted from free InMe3's C bonded to 3 H and In; its sort is unchecked against measurements", "r²SCAN": -0.14, "RPBE": -0.23, "PBEsol": -0.01}, {"member": "Ru(0001), with a quarter layer of O in hcp hollows (2×2)", "note": "1s of C in CH3, bonded to 3 H, and to Ru of the surface; counted from free InMe3's C bonded to 3 H and In; its sort is unchecked against measurements", "r²SCAN": -1.58, "RPBE": -1.63, "PBEsol": -1.47}, {"member": "bare Mo(110)", "note": "1s of C in CH3, bonded to 3 H, and to 3 Mo of the surface; counted from free InMe3's C bonded to 3 H and In; its sort is unchecked against measurements", "r²SCAN": -0.52, "RPBE": -0.64, "PBEsol": -0.44}, {"member": "Mo(110), with half a layer of O in threefold hollows (2×1)", "note": "1s of C in CH3, bonded to 3 H, and to 3 Mo of the surface; counted from free InMe3's C bonded to 3 H and In; its sort is unchecked against measurements", "r²SCAN": -0.29, "RPBE": -0.4, "PBEsol": -0.23}, {"member": "bare W(110)", "note": "1s of C in CH3, bonded to 3 H, and to 3 W of the surface; counted from free InMe3's C bonded to 3 H and In; its sort is unchecked against measurements", "r²SCAN": 0.01, "RPBE": -0.15, "PBEsol": -0.01}, {"member": "Si(100)-(2×1), with one H on each dimer atom", "note": "1s of C in CH3, bonded to 3 H, and to Si of the surface; counted from free InMe3's C bonded to 3 H and In; its sort is unchecked against measurements", "r²SCAN": -0.43, "HSE06": -0.45, "PBEsol": -0.57}, {"member": "amorphous SiO₂ with 4.1 Si–CH₃ per nm²", "note": "1s of C in CH3, bonded to 3 H, and to Si of the surface; counted from free InMe3's C bonded to 3 H and In; its sort is unchecked against measurements", "r²SCAN": 0.37, "HSE06": 0.38, "PBEsol": 0.27}], "agreement": {"margin": 0.1, "all methods": {"on_each_member's_sign": {"agree": 7, "disagree": 0, "too_close_to_tell": 2}, "on_each_pair's_order": {"agree": 32, "disagree": 0, "too_close_to_tell": 4}}, "PBEsol against r²SCAN": {"on_each_member's_sign": {"agree": 7, "disagree": 0, "too_close_to_tell": 2}, "on_each_pair's_order": {"agree": 32, "disagree": 0, "too_close_to_tell": 4}, "mean_difference": 0.0333, "mean_absolute_difference_as_percent_of_the_mean_size": 17.9, "mean_absolute_difference_in_changes_between_members_as_percent_of_their_mean_size": 18.0}, "RPBE against r²SCAN": {"on_each_member's_sign": {"agree": 6, "disagree": 0, "too_close_to_tell": 1}, "on_each_pair's_order": {"agree": 19, "disagree": 0, "too_close_to_tell": 2}, "mean_difference": -0.11, "mean_absolute_difference_as_percent_of_the_mean_size": 20.4, "mean_absolute_difference_in_changes_between_members_as_percent_of_their_mean_size": 6.7}, "HSE06 against r²SCAN": {"on_each_member's_sign": {"agree": 2, "disagree": 0}, "on_each_pair's_order": {"agree": 1, "disagree": 0}, "mean_difference": -0.005, "mean_absolute_difference_as_percent_of_the_mean_size": 3.8, "mean_absolute_difference_in_changes_between_members_as_percent_of_their_mean_size": 3.8}}}, {"quantity": "shift from the substrate's own line, of a surface atom that the species has changed, in eV", "methods_and_checks": ["Plane-wave PAW DFT in VASP 6.6.1, as the difference of total energies with and without a core hole, corrected on a surface for the hole's periodic images. Each functional takes the same structure, which r²SCAN+rVV10 in our DFT code relaxed, mostly from a learned potential's proposal. Each element's binding energies are tied to one measured line, so the functionals' agreement on their size shows little, and it's their changes between members that test them. The runs have a frozen core, and on our test molecules r²SCAN's 2p shifts of Al, Si, P and S were on average 6 to 7% larger than all-electron PySCF's, by up to 0.6 eV, and some metals' were off by as large a share or more. A small shift whose initial- and final-state parts nearly cancel can be off by a larger one. A member with unlike atoms of an element gives the sort that its note names. Unless the quantity names an element, that atom can be of another element from one member to the next, as the one that binds comes first. Outside metals each face has its own zero, its vacuum level, so a change of binding energy between faces includes that of their potentials, and spectra wouldn't show it as it stands. Members can differ in their site and coverage, and their own records have the known errors."], "members": [{"member": "bare Cu(111)", "note": "2p3/2 of surface Cu bonded to 9 Cu, and to C of the species; its sort is unchecked against measurements", "r²SCAN": -0.18, "RPBE": -0.17, "PBEsol": -0.17}, {"member": "bare Co(0001)", "note": "2p3/2 of surface Co bonded to 9 Co, and to C of the species; its own record has a doubt; its sort is unchecked against measurements", "r²SCAN": -0.03, "RPBE": -0.12, "PBEsol": -0.14}, {"member": "bare Ru(0001)", "note": "3d5/2 of surface Ru bonded to 9 Ru, and to C of the species; its sort is unchecked against measurements", "r²SCAN": -0.22, "RPBE": -0.22, "PBEsol": -0.19}, {"member": "Ru(0001), with a quarter layer of O in hcp hollows (2×2)", "note": "3d5/2 of surface Ru bonded to 9 Ru, and to C of the species; its sort is unchecked against measurements", "r²SCAN": -0.36, "RPBE": -0.34, "PBEsol": -0.33}, {"member": "bare Mo(110)", "note": "3d5/2 of surface Mo bonded to 10 Mo, and to C of the species; its sort is unchecked against measurements", "r²SCAN": -0.14, "RPBE": -0.17, "PBEsol": -0.16}, {"member": "Mo(110), with half a layer of O in threefold hollows (2×1)", "note": "3d5/2 of surface Mo bonded to O and 10 Mo, and to C of the species; its sort is unchecked against measurements", "r²SCAN": 0.26, "RPBE": 0.21, "PBEsol": 0.2}, {"member": "bare W(110)", "note": "4f7/2 of surface W bonded to 10 W, and to C of the species; its sort is unchecked against measurements", "r²SCAN": -0.2, "RPBE": -0.2, "PBEsol": -0.19}, {"member": "Si(100)-(2×1), with one H on each dimer atom", "note": "2p3/2 of surface Si bonded to H and Si, and to 2 C of the species; its sort is unchecked against measurements", "r²SCAN": 1.0, "HSE06": 0.96, "PBEsol": 0.84}, {"member": "amorphous SiO₂ with 4.1 Si–CH₃ per nm²", "note": "2p3/2 of surface Si bonded to 3 O, and to C of the species; its sort is unchecked against measurements", "r²SCAN": -0.71, "HSE06": -0.7, "PBEsol": -0.63}], "agreement": {"margin": 0.1, "all methods": {"on_each_member's_sign": {"agree": 8, "disagree": 0, "too_close_to_tell": 1}, "on_each_pair's_order": {"agree": 26, "disagree": 0, "too_close_to_tell": 10}}, "PBEsol against r²SCAN": {"on_each_member's_sign": {"agree": 8, "disagree": 0, "too_close_to_tell": 1}, "on_each_pair's_order": {"agree": 26, "disagree": 0, "too_close_to_tell": 10}, "mean_difference": -0.0211, "mean_absolute_difference_as_percent_of_the_mean_size": 16.5, "mean_absolute_difference_in_changes_between_members_as_percent_of_their_mean_size": 17.4}, "RPBE against r²SCAN": {"on_each_member's_sign": {"agree": 6, "disagree": 0, "too_close_to_tell": 1}, "on_each_pair's_order": {"agree": 11, "disagree": 0, "too_close_to_tell": 10}, "mean_difference": -0.02, "mean_absolute_difference_as_percent_of_the_mean_size": 14.4, "mean_absolute_difference_in_changes_between_members_as_percent_of_their_mean_size": 20.9}, "HSE06 against r²SCAN": {"on_each_member's_sign": {"agree": 2, "disagree": 0}, "on_each_pair's_order": {"agree": 1, "disagree": 0}, "mean_difference": -0.015, "mean_absolute_difference_as_percent_of_the_mean_size": 2.9, "mean_absolute_difference_in_changes_between_members_as_percent_of_their_mean_size": 2.9}}}, {"quantity": "In 3d5/2 binding energy from the clean face's vacuum level, in eV", "methods_and_checks": ["Plane-wave PAW DFT in VASP 6.6.1, as the difference of total energies with and without a core hole, corrected on a surface for the hole's periodic images. Each functional takes the same structure, which r²SCAN+rVV10 in our DFT code relaxed, mostly from a learned potential's proposal. Each element's binding energies are tied to one measured line, so the functionals' agreement on their size shows little, and it's their changes between members that test them. The runs have a frozen core, and on our test molecules r²SCAN's 2p shifts of Al, Si, P and S were on average 6 to 7% larger than all-electron PySCF's, by up to 0.6 eV, and some metals' were off by as large a share or more. A small shift whose initial- and final-state parts nearly cancel can be off by a larger one. A member with unlike atoms of an element gives the sort that its note names. Unless the quantity names an element, that atom can be of another element from one member to the next, as the one that binds comes first. Outside metals each face has its own zero, its vacuum level, so a change of binding energy between faces includes that of their potentials, and spectra wouldn't show it as it stands. Members can differ in their site and coverage, and their own records have the known errors."], "members": [{"member": "Si(100)-(2×1), with one H on each dimer atom", "note": "3d5/2 of In in CH3In, bonded to C, and to 2 Si of the surface; its sort is unchecked against measurements", "r²SCAN": 449.13, "HSE06": 449.14, "PBEsol": 449.04}, {"member": "amorphous SiO₂ with 4.1 Si–CH₃ per nm²", "note": "3d5/2 of In in C2H6In, bonded to 2 C, and to O of the surface; its sort is unchecked against measurements", "r²SCAN": 450.55, "HSE06": 450.58, "PBEsol": 450.48}], "agreement": {"margin": 0.1, "all methods": {"on_each_member's_sign": {"agree": 2, "disagree": 0}, "on_each_pair's_order": {"agree": 1, "disagree": 0}}, "HSE06 against r²SCAN": {"on_each_member's_sign": {"agree": 2, "disagree": 0}, "on_each_pair's_order": {"agree": 1, "disagree": 0}, "mean_difference": 0.02, "mean_absolute_difference_as_percent_of_the_mean_size": 0.0, "mean_absolute_difference_in_changes_between_members_as_percent_of_their_mean_size": 1.4}, "PBEsol against r²SCAN": {"on_each_member's_sign": {"agree": 2, "disagree": 0}, "on_each_pair's_order": {"agree": 1, "disagree": 0}, "mean_difference": -0.08, "mean_absolute_difference_as_percent_of_the_mean_size": 0.0, "mean_absolute_difference_in_changes_between_members_as_percent_of_their_mean_size": 1.4}}}, {"quantity": "C 1s binding energy from the clean face's vacuum level, in eV", "methods_and_checks": ["Plane-wave PAW DFT in VASP 6.6.1, as the difference of total energies with and without a core hole, corrected on a surface for the hole's periodic images. Each functional takes the same structure, which r²SCAN+rVV10 in our DFT code relaxed, mostly from a learned potential's proposal. Each element's binding energies are tied to one measured line, so the functionals' agreement on their size shows little, and it's their changes between members that test them. The runs have a frozen core, and on our test molecules r²SCAN's 2p shifts of Al, Si, P and S were on average 6 to 7% larger than all-electron PySCF's, by up to 0.6 eV, and some metals' were off by as large a share or more. A small shift whose initial- and final-state parts nearly cancel can be off by a larger one. A member with unlike atoms of an element gives the sort that its note names. Unless the quantity names an element, that atom can be of another element from one member to the next, as the one that binds comes first. Outside metals each face has its own zero, its vacuum level, so a change of binding energy between faces includes that of their potentials, and spectra wouldn't show it as it stands. Members can differ in their site and coverage, and their own records have the known errors."], "members": [{"member": "Si(100)-(2×1), with one H on each dimer atom", "note": "1s of C in CH3, bonded to 3 H, and to Si of the surface; its sort is unchecked against measurements", "r²SCAN": 288.92, "HSE06": 288.94, "PBEsol": 288.91}, {"member": "amorphous SiO₂ with 4.1 Si–CH₃ per nm²", "note": "1s of C in CH3, bonded to 3 H, and to Si of the surface; its sort is unchecked against measurements", "r²SCAN": 289.72, "HSE06": 289.77, "PBEsol": 289.74}], "agreement": {"margin": 0.1, "all methods": {"on_each_member's_sign": {"agree": 2, "disagree": 0}, "on_each_pair's_order": {"agree": 1, "disagree": 0}}, "HSE06 against r²SCAN": {"on_each_member's_sign": {"agree": 2, "disagree": 0}, "on_each_pair's_order": {"agree": 1, "disagree": 0}, "mean_difference": 0.035, "mean_absolute_difference_as_percent_of_the_mean_size": 0.0, "mean_absolute_difference_in_changes_between_members_as_percent_of_their_mean_size": 3.7}, "PBEsol against r²SCAN": {"on_each_member's_sign": {"agree": 2, "disagree": 0}, "on_each_pair's_order": {"agree": 1, "disagree": 0}, "mean_difference": 0.005, "mean_absolute_difference_as_percent_of_the_mean_size": 0.0, "mean_absolute_difference_in_changes_between_members_as_percent_of_their_mean_size": 3.7}}}]}